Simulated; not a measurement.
{"material": "bilayer Ca₃Cu₂O₄Br₂", "family": "bilayers of layered halides, oxides and other crystals", "design": {"layer": "Ca3Cu2O4Br2"}, "joint": "bilayer Ca₃Cu₂O₄Br₂", "method": "Two layers in vacuum, at 0 K, with their atoms and lattice relaxed in r²SCAN+rVV10 (PAW, 500 eV, and 700 eV for the lattice). They are also pressed up to 1.2 Å closer and relaxed again, and the lower minimum is kept. Stiffnesses are those between the layers' centres of mass, with each plane of atoms free to move as a whole, and that for shear is the mean of two directions. The parted layers keep the joint's lattice. Where a crystal has two unlike gaps that alternate, only one is calculated. Band gaps are found on a k-mesh, where any spin–orbit shift is r²SCAN's, and any shift to HSE06 is interpolated from a mesh that may be coarser. Energies and forces have no spin–orbit coupling or dipole correction. No other stacking, magnetic order or charge-density wave is sought.", "check_against_measurements": {"summary": "The gap was compared with those of 43 bulk crystals (Crystallography Open Database), 36 of them with halogens outermost. On the 40 that gave a value it was 0.02 Å too wide on average, and 0.11 Å off in a change between two of them, against 1.0 Å for predicting none. Only three had gaps under 2 Å, which came out about 0.16 Å too narrow, and without them the error is 0.09 Å against 0.46. All but one had at most 8 atoms in a layer's cell, as only half of the list does. The comparison leaves out hydroxides, which are unchecked, and five layers with pnictogens outermost that had been compared earlier, one of which was 1.1 Å wider than its bulk crystal. The stiffnesses were compared with 13 crystals' each, nearly all from a bulk crystal's elastic constants or vibrations, which needn't be a bilayer's. A change in the shear stiffness was off by a factor of 2.3, against 2.7 for predicting none, and one in the normal stiffness by a factor of 2.6, which is no better than predicting none. Without that same pnictogen the factors are 1.5 and 1.9. The work of separation is unchecked.", "properties": {"gap between the layers": {"bar": "met", "least_change_taken_as_resolved": "0.35 Å"}}, "failed": {"normal stiffness": "an error in a change of 0.96 in the logarithm, against a bar of 0.25 and 0.88 for predicting no change"}}, "caution": "Some of these results are doubtful; see the notes after them.", "start": "The layers began as they lie in a library's structure of the crystal, in space group 139, which a learned potential had relaxed. Their gap began at 2.77 Å. Once relaxed, they were pressed 1.1 Å closer and relaxed again, which led to the same energy, within 0.002 J/m².", "spins": "The calculation has no spin polarisation, since parallel spins didn't lower the energy of one layer, as it began, by over 5 meV a cell.", "k_mesh": [14, 14], "values": {"normal_stiffness_GPa_per_nm": 35.5, "breathing_mode_per_cm": 19.3, "breathing_mode_share_of_rigid_motion": 0.99, "shear_stiffness_GPa_per_nm": 24.4, "shear_modes_per_cm": [15.8, 15.8], "gap_between_outermost_nuclei_angstrom": 2.72, "nearest_atoms": "Br–Br", "nearest_distance_angstrom": 3.84, "work_of_separation_J_per_m2": 0.292, "rigid_pull_angstrom_and_J_per_m2": [[-0.365, 0.0414], [-0.185, 0.0093], [-0.005, 0.0], [0.175, 0.0062], [0.355, 0.0221], [0.535, 0.0435], [0.715, 0.0671], [0.895, 0.091], [1.075, 0.1138]], "one_layer_as_it_lies_in_the_joint": {"method": "r²SCAN+rVV10 without spin–orbit coupling", "band_gap_eV": 0}, "bilayer": {"method": "r²SCAN+rVV10 without spin–orbit coupling", "band_gap_eV": 0}}, "structure_before_relaxing": {"lattice_angstrom": [[3.8795, 0.0, 0.0], [0.0, 3.8795, 0.0], [0.0, 0.0, 37.8]], "symbols": ["Ca", "Cu", "Br", "O", "O", "Ca", "Cu", "Ca", "O", "O", "Br", "Ca", "Cu", "Br", "O", "O", "Ca", "Cu", "Ca", "O", "O", "Br"], "positions_angstrom": [[0.0, 0.0, 9.75], [1.94, 1.94, 11.348], [1.94, 1.94, 8.325], [1.94, 0.0, 11.298], [0.0, 1.94, 11.298], [0.0, 0.0, 12.92], [1.94, 1.94, 14.493], [0.0, 0.0, 16.091], [1.94, 0.0, 14.543], [0.0, 1.94, 14.543], [1.94, 1.94, 17.516], [1.94, 1.94, 21.709], [0.0, 0.0, 23.307], [0.0, 0.0, 20.284], [0.0, 1.94, 23.257], [1.94, 0.0, 23.257], [1.94, 1.94, 24.88], [0.0, 0.0, 26.452], [1.94, 1.94, 28.05], [0.0, 1.94, 26.502], [1.94, 0.0, 26.502], [0.0, 0.0, 29.475]], "layer": [0, 0, 0, 0, 0, 0, 0, 0, 0, 0, 0, 1, 1, 1, 1, 1, 1, 1, 1, 1, 1, 1]}, "structure": {"lattice_angstrom": [[3.8297, 0.0, 0.0], [0.0, 3.8297, 0.0], [0.0, 0.0, 37.8]], "symbols": ["Ca", "Cu", "Br", "O", "O", "Ca", "Cu", "Ca", "O", "O", "Br", "Ca", "Cu", "Br", "O", "O", "Ca", "Cu", "Ca", "O", "O", "Br"], "positions_angstrom": [[0.0, 0.0, 9.918], [1.915, 1.915, 11.504], [1.915, 1.915, 8.493], [1.915, 0.0, 11.446], [0.0, 1.915, 11.446], [0.0, 0.0, 13.03], [1.915, 1.915, 14.552], [0.0, 0.0, 16.143], [1.915, 0.0, 14.613], [0.0, 1.915, 14.613], [1.915, 1.915, 17.542], [1.915, 1.915, 21.662], [0.0, 0.0, 23.253], [0.0, 0.0, 20.263], [0.0, 1.915, 23.192], [1.915, 0.0, 23.192], [1.915, 1.915, 24.775], [0.0, 0.0, 26.301], [1.915, 1.915, 27.887], [0.0, 1.915, 26.359], [1.915, 0.0, 26.359], [0.0, 0.0, 29.312]], "layer": [0, 0, 0, 0, 0, 0, 0, 0, 0, 0, 0, 1, 1, 1, 1, 1, 1, 1, 1, 1, 1, 1]}, "notes_on_the_results": {"warnings": ["The lack of a band gap may be false. Many crystals with a partly filled d shell owe theirs to opposed spins, ordered orbitals or a distortion, and none of those was sought."]}, "run_times": ["r²SCAN+rVV10 single points, 2 runs (11 atoms): 5 to 52 s each on 16 vCPUs (AMD EPYC).", "r²SCAN+rVV10 relaxation of the lattice in the DFT code, 2 runs (22 atoms): 150 to 151 s each on 16 vCPUs (AMD EPYC).", "r²SCAN+rVV10 relaxation, 3 runs (11 to 22 atoms): 25 to 33 s each on 16 vCPUs (AMD EPYC).", "r²SCAN+rVV10 single points, 15 runs (22 atoms): 118 to 1,298 s each on 16 vCPUs (AMD EPYC, Intel Xeon).", "r²SCAN+rVV10 band edges, 2 runs (11 to 22 atoms): 7 to 17 s each on 16 vCPUs (AMD EPYC)."]}